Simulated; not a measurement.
{"step": "CH3C(O)NCH2* + O* → CH3C(O)NCH* + OH*", "face": "Ni(111)", "about": "Part of a network of reactions for the thermal atomic layer deposition of Ni on itself. The slab was cut from the crystal at rev-vdW-DF2's lattice (a = 3.497 Å), and is 6.1 Å thick, with its lowest 50% of atoms held. It's a magnet in rev-vdW-DF2, with up to 0.7 μB on an atom, and the learned potentials that proposed its structures take no spin. In rev-vdW-DF2's tests of this slab with Cl, CO and an adatom, a finer k-mesh than the energies' moved an energy of adsorption by up to 0.01 eV (0.8%), a wider cell (where the site was the same) by 0.007 eV (0.4%), and more held layers by 0.01 eV (0.6%), where the percentages are of those energies' mean size. r²SCAN+rVV10 makes the clean slab a stronger magnet than rev-vdW-DF2 does (0.81 μB an atom against 0.65), and can stand apart on it: counted from CH₄ and H₂, it puts a C atom 0.48 eV higher, against at most 0.13 on the pure metals without spin.", "method": "Plane-wave PAW DFT in our DFT code. rev-vdW-DF2 made the structures and vibrations, from starts that learned potentials proposed, and r²SCAN+rVV10, optB88-vdW and RPBE are single points on those structures. optB88-vdW is close kin to rev-vdW-DF2, so their agreement shows little, and RPBE has no dispersion, so it binds large fragments too weakly. A star marks what is adsorbed. Each fragment is alone in its cell on a clean face, where a film that grows is crowded and rough. Energies are electronic, with no zero-point energy unless they say so. The slab is Ni64, with its lowest 32 atoms held, in a cell of 0.85 nm² by 22.5 Å, with a dipole correction. Its k-mesh is 2×2 shifted for structures and 3×3 shifted for energies, which are extrapolated from a Gaussian smearing of 0.2 eV. Each energy had a search for lower electronic states. rev-vdW-DF2's also tested for a magnet, and the other methods have spin only where it found one. Wavenumbers are with the slab held still, so by the reduced mass the stretch of a bond to one of its atoms is too low, by up to about half where that atom is much the lighter. Reactants and products are each at their lowest found, and apart, from runs that aren't among those timed here. Atoms count as bonded within 1.22 times the sum of their covalent radii plus 0.1 Å, and hollows of different stacking aren't told apart.", "search": "The learned potential PET-MAD began 18 scans and 40 guesses with the bonds half made, and refined the lowest, which it also tried at 24 other places. Another learned potential climbed from 32 copies of the lowest tops. DFT tried 3 of the lowest paths, and a lower one may exist. Moves between sites and conformers are taken to be faster than the step. One calculator jumped between all these structures, which is the likely cause of any warning on its trajectory's energy.", "known_errors": ["Against 15 barriers of small molecules on Ru, Rh, Ir and NiAl, derived from measurements (three are those of functionals that match molecular beams, one of them RPBE), the mean absolute error was 0.41 eV (46% of the mean size) in rev-vdW-DF2, 0.50 (55%) in r²SCAN+rVV10, 0.35 (39%) in optB88-vdW and 0.16 (18%) in RPBE. On average rev-vdW-DF2 put the 7 from the gas 0.56 eV (77%) too low, the 5 splittings on the surface 0.29 eV (31%) too low and the 3 recombinations 0.28 eV (22%) too high. In rev-vdW-DF2, 29 differences between them of over 0.2 eV (0.87 on average) were 58% off, and 86% had the right sign. So rev-vdW-DF2 missed our pass mark (0.2 eV and 25%, with differences under 50% off and 85% right in sign). RPBE met it. Trends between faces are barely tested. No measured case had a halogen, a precursor or a large ligand, or was on Mo or a silicide.", "A random 162 steps were searched again on PET-MAD alone, about three times as hard and from another seed. In rev-vdW-DF2 its top was over 0.1 eV lower (about 14% of a typical barrier) in 24, and that much higher in 11. Only 10 of the lower ones were converged saddles that lead to the products, and those were at most 0.5 eV lower.", "As a test of the program alone, VASP made r²SCAN+rVV10 single points on the same structures for 1099 steps of smaller fragments without spin. Its barriers differed from our DFT code's by a mean 0.004 eV (0.6% of their mean size), and by at most 0.03."], "outcome": "The top is a saddle that was converged on DFT's forces, with a negative curvature along its mode. DFT relaxations from its two sides gave the structures before and after it. Those could stop at 0.05 eV/Å, so either may be a shelf and no true minimum.", "top_above_the_reactants_eV": {"rev-vdW-DF2": 1.39, "r²SCAN+rVV10": 1.34, "optB88-vdW": 1.48, "RPBE": 1.45, "range": "0.14 eV, 10% of their mean size (0.14 eV without RPBE)"}, "reaction_energy_eV": {"rev-vdW-DF2": 0.28, "r²SCAN+rVV10": 0.14, "optB88-vdW": 0.34, "RPBE": 0.37, "range": "0.23 eV, 81% of their mean size (0.20 eV without RPBE)", "signs": "agree"}, "rates": {"about": "By transition-state theory, at kT/h over the highest in free energy of the top and the two sides, with no tunnelling, diffusion or count of equivalent paths. Where two fragments meet, a constant is per site, and is to be multiplied by both coverages. The adsorbate's atoms vibrate harmonically on a rigid slab, with imaginary modes and those under 50 cm⁻¹ raised to that, which understates the entropy of what is loosely bound.", "°C": [200, 300, 400], "forward": {"rev-vdW-DF2_zero_point_change_to_the_top_eV": -0.17, "rev-vdW-DF2_prefactor_over_the_top_at_300_°C_per_s": "1.3e+13", "log10_rate_constant_per_s": {"rev-vdW-DF2": [0.0, 2.4, 4.0], "r²SCAN+rVV10": [0.6, 2.8, 4.4], "optB88-vdW": [-0.9, 1.6, 3.4], "RPBE": [-0.6, 1.8, 3.6], "range": [1.5, 1.2, 1.0], "range_without_RPBE": [1.5, 1.2, 1.0]}}, "backward": {"rev-vdW-DF2_zero_point_change_to_the_top_eV": -0.13, "rev-vdW-DF2_prefactor_over_the_top_at_300_°C_per_s": "4.9e+12", "log10_rate_constant_per_s": {"rev-vdW-DF2": [2.2, 4.1, 5.4], "r²SCAN+rVV10": [1.2, 3.2, 4.7], "optB88-vdW": [1.9, 3.8, 5.1], "RPBE": [2.4, 4.2, 5.5], "range": [1.2, 1.0, 0.8], "range_without_RPBE": [1.0, 0.9, 0.7]}}}, "in_rev-vdW-DF2": {"apart": {"CH3C(O)NCH2*": "C to 1 Ni; N to 2 Ni; O to 1 Ni", "O*": "O to 3 Ni", "CH3C(O)NCH*": "C to 2 Ni; N to 2 Ni; O to 1 Ni", "OH*": "O to 3 Ni"}, "along_the_path": {"before": {"eV_against_the_top_on_the_structures_mesh": -1.0, "parting_C1–H3_Å": 1.1, "forming_H3–O11_Å": 2.23, "bonded": "C to 1 Ni; N to 2 Ni; O to 1 Ni; O to 3 Ni"}, "top": {"eV_against_the_top_on_the_structures_mesh": 0.0, "parting_C1–H3_Å": 1.42, "forming_H3–O11_Å": 1.27, "bonded": "C to 2 Ni; H to 1 Ni; N to 2 Ni; O to 1 Ni; O to 2 Ni"}, "after": {"eV_against_the_top_on_the_structures_mesh": -0.71, "parting_C1–H3_Å": 2.73, "forming_H3–O11_Å": 0.98, "bonded": "C to 2 Ni; N to 2 Ni; O to 1 Ni; O to 2 Ni"}}, "at_the_top": {"bonds_to_the_slab_Å": {"C1–Ni(s)": [1.99, 2.12], "H3–Ni(s)": [1.81], "N4–Ni(s)": [1.97, 1.99], "O10–Ni(s)": [2.01], "O11–Ni(s)": [1.86, 1.88]}, "own_bonds_Å": {"C1–N4": 1.39, "N4–C5": 1.38, "C5–C6": 1.49, "C5–O10": 1.25}, "bader_charge_e": -1.31, "bader_charges_e": {"C1": 0.04, "N4": -1.14, "C5": 1.25, "C6": 0.02, "O10": -1.1, "O11": -0.94}, "work_function_eV": {"clean": 5.33, "with_it": 4.23}, "d_band_centre_of_the_bonded_atoms_when_clean_eV": -1.46, "moment_of_the_cell_μB": {"clean": 41.45, "with_it": 41.39}, "largest_move_of_a_slab_atom_Å": 0.15, "wavenumbers_cm-1": "1573i 62 115 128 143 160 218 258 278 356 363 451 516 537 580 625 723 820 972 1003 1122 1152 1184 1264 1343 1354 1406 1422 1514 2942 2973 3006 3069", "structure_Å": "C1 0.00 0.00 1.67; H2 -0.76 -0.16 2.46; H3 1.02 -0.99 1.70; N4 0.61 1.25 1.61; C5 0.49 2.28 2.52; C6 0.23 1.97 3.96; H7 0.37 2.87 4.56; H8 -0.81 1.62 4.07; H9 0.88 1.16 4.31; O10 0.62 3.45 2.11; O11 2.02 -1.70 1.37; Ni(s) 0.45 -0.94 -0.02; Ni(s) -0.71 1.25 0.12; Ni(s) 1.81 1.33 0.05; Ni(s) 0.56 3.51 0.10; Ni(s) 3.07 -0.85 0.08; Ni(s) 1.79 -3.06 0.10"}}, "run_times": ["a search for a fragment's poses with the learned potential PET-MAD (74 atoms): 516 s on 16 vCPUs (Intel Xeon).", "a search for a step's saddles with the learned potential PET-MAD (75 atoms): 1,341 s on 16 vCPUs (Intel Xeon).", "rev-vdW-DF2 search for a saddle and its ends in our DFT code, with the learned potential PET-MAD choosing the steps (75 atoms): 2,261 s on 16 vCPUs (AMD EPYC).", "rev-vdW-DF2 relaxation of a slab in our DFT code (64 atoms): 78 s on 16 vCPUs (AMD EPYC).", "rev-vdW-DF2 single point on a slab in our DFT code, with a search for lower electronic states, 3 runs (64 to 75 atoms): 145 to 179 s each on 16 vCPUs (AMD EPYC, Intel Xeon).", "r²SCAN+rVV10 single point on a slab in our DFT code, with a search for lower electronic states, 2 runs (64 to 75 atoms): 550 to 834 s each on 16 vCPUs (Intel Xeon).", "optB88-vdW single point on a slab in our DFT code, with a search for lower electronic states, 2 runs (64 to 75 atoms): 158 to 488 s each on 16 vCPUs (AMD EPYC, Intel Xeon).", "RPBE single point on a slab in our DFT code, with a search for lower electronic states, 2 runs (64 to 75 atoms): 115 to 316 s each on 16 vCPUs (AMD EPYC, Intel Xeon).", "searches for saddles and their ends with a learned potential, and not DFT (75 atoms): 6 s on one shared H100.", "rev-vdW-DF2 force constants of an adsorbate by finite differences in our DFT code, 2 runs (75 atoms): 1,303 to 1,474 s each on 16 vCPUs (Intel Xeon)."]}